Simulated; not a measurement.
{"formula": "CsSrCo2Br8", "space_group": "P-1", "property": "electric field gradients and quadrupole couplings", "method": {"name": "r²SCAN+U+rVV10 (U = 2.3 eV on Co)", "program": "dft", "known_error": "In our tests on 74 crystals, none a known magnet or with a U, 83 quadrupole couplings lay typically 10% from the measured ones, but small ones can be far off, and in four salts with nearly degenerate d orbitals Fe's Mössbauer splittings were mostly 1.6 to 3 times too large."}, "notes": ["The gradients are for atoms at rest. Vzz is the tensor's principal value of largest size. A coupling is the size of eQVzz/h, for the isotope's tabulated quadrupole moment Q (Stone, IAEA, INDC(NDS)-0833, 2021). A site's number counts its element's sites in the structure's order.", "The gradients are those of the magnetic state, whose order, uneven filling of the orbitals or slight distortion can give a site a gradient or an asymmetry that the structure's symmetry forbids. Where it makes a site's atoms differ, the largest is given. An NQR line leaves out the hyperfine field of that order, which would split it.", "The remaining notes are on the crystal's structure and ground state.", "A non-collinear magnetic order, of which none was calculated, may be lower.", "In our tests on five chlorides and bromides, the gap in r²SCAN with a U was up to 1.5 eV too narrow.", "r²SCAN+U+rVV10 can choose the wrong magnetic order, or give one to a crystal that really has none.", "With a U, an order of the d orbitals can distort a crystal far more than it really does."], "caution": "Some of these results are doubtful; see the notes after them.", "values": {"sites": {"Cs": {"Vzz_1e21_V_per_m2": -4.34, "asymmetry": 0.95, "isotope": "133Cs", "quadrupole_coupling_size_MHz": 0.36, "highest_NQR_line_MHz": 0.07}, "Sr": {"Vzz_1e21_V_per_m2": 1.51, "asymmetry": 0.86, "isotope": "87Sr", "quadrupole_coupling_size_MHz": 11.1, "highest_NQR_line_MHz": 1.74}, "Co": {"Vzz_1e21_V_per_m2": -3.5, "asymmetry": 0.56, "isotope": "59Co", "quadrupole_coupling_size_MHz": 35.5, "highest_NQR_line_MHz": 7.37}, "Br1": {"Vzz_1e21_V_per_m2": 18.0, "asymmetry": 0.28, "Vzz_axis": "towards a neighbouring Co", "isotope": "79Br", "quadrupole_coupling_size_MHz": 134, "highest_NQR_line_MHz": 68.1}, "Br2": {"Vzz_1e21_V_per_m2": 19.5, "asymmetry": 0.41, "Vzz_axis": "towards a neighbouring Co", "isotope": "79Br", "quadrupole_coupling_size_MHz": 146, "highest_NQR_line_MHz": 74.9}, "Br3": {"Vzz_1e21_V_per_m2": 32.5, "asymmetry": 0.74, "Vzz_axis": "at 81° to its shortest bond (to Co)", "isotope": "79Br", "quadrupole_coupling_size_MHz": 242, "highest_NQR_line_MHz": 132}, "Br4": {"Vzz_1e21_V_per_m2": 18.7, "asymmetry": 0.57, "Vzz_axis": "towards a neighbouring Co", "isotope": "79Br", "quadrupole_coupling_size_MHz": 140, "highest_NQR_line_MHz": 73.4}}}, "structure": {"cell": {"a": 6.855, "b": 6.945, "c": 10.384, "alpha": 107.76, "beta": 90.55, "gamma": 119.02}, "sites": [["Cs", "1a", 0, 0, 0], ["Sr", "1f", 0.5, 0, 0.5], ["Co", "2i", 0.2687, 0.4938, 0.752], ["Br", "2i", 0.0765, 0.8789, 0.3159], ["Br", "2i", 0.2217, 0.7834, 0.6984], ["Br", "2i", 0.3669, 0.6236, 0.0002], ["Br", "2i", 0.4101, 0.5154, 0.3296]], "relaxed_in": "r²SCAN+U+rVV10 (U = 2.3 eV on Co)", "starting_structure": "a calculated one from the Alexandria database"}, "ground_state": {"method": "r²SCAN+U+rVV10", "program": "dft", "energy_above_hull_meV_per_atom": 96, "magnetic_order": "antiferromagnetic"}, "notes_on_the_results": {"notes": ["By Löwdin's projections, Br2's p orbital along the axis of Vzz holds 1.74 electrons, and the two across it 1.88 each on average; Br3's p orbital along the axis of Vzz holds 1.56 electrons, and the two across it 1.85 each on average; Br4's p orbital along the axis of Vzz holds 1.74 electrons, and the two across it 1.88 each on average. These counts move charge from anions to cations, so they compare only between sites with like neighbours, and to about 0.03 electron. In our tests such counts followed large changes of a gradient, but not always those of about 10%.", "Where the asymmetry is near 1, Vzz's sign and axis say little.", "The remaining notes are on the crystal's structure and ground state.", "The crystal's relaxation began in space group R-3 with 12 atoms in the primitive cell, and didn't keep that symmetry.", "The electrons with a U may settle in several states, and this is the lowest that a search found in this cell."]}, "run_times": {"this_property": ["r²SCAN+U+rVV10 single point with electric field gradients (24 atoms, 54 k-points, spin-polarised): 94 s on 16 vCPUs (Intel Xeon).", "r²SCAN+U+rVV10 single point (24 atoms, 54 k-points, spin-polarised): 2.1 min on 16 vCPUs (Intel Xeon).", "Together these used 59 vCPU-minutes."]}}